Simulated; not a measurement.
{"formula": "Ti3Ga7", "space_group": "C2/m", "property": "relaxed structure and formation energy", "method": {"name": "r²SCAN", "program": "dft", "known_error": "On alloys and other crystals with few anions or none in our tests, it missed measured formation enthalpies by 0.05 eV per atom and volumes by 1.5% on average. Its competing phases and elements may have used any of our builds. Put on one zero, their energies agreed within 0.13 meV per atom in nine of ten, but about one magnetic run in fifty ended in another state."}, "notes": ["A learned potential took the relaxation's first steps, and DFT finished it. No distortion of lower symmetry was looked for, except any that an order of spins or orbitals brings, so the crystal may be unstable against one.", "The hull is built from a list of measured and predicted phases of these elements, in the same method. Most of those were relaxed by a learned potential and then loosely by DFT, which in a few left the potential's cell as it was.", "In our tests the cohesive energies of 22 transition metals missed by 0.4 eV per atom on average, and a compound carries its elements' errors in proportion.", "The states at the Fermi level are averaged over about 0.1 eV.", "A label such as Ti1 counts that element's sites, in the structure's order.", "The formation energy is relative to ω-Ti (lower in r²SCAN than its usual form) and α-Ga.", "Our list of phases has no other structure of this formula, so none was compared."], "values": {"formation_energy_eV_per_atom": -0.433, "energy_above_hull_meV_per_atom": 16, "cohesive_energy_eV_per_atom": 3.83, "band_gap_eV": 0.0, "states_at_fermi_level_per_eV_per_atom": 0.44, "unenhanced_sommerfeld_coefficient_mJ_per_K2_per_mol_of_atoms": 1.03, "density_g_per_cm3": 6.81, "volume_Å3_per_atom": 15.41, "magnetic_order": "none", "dimensions_of_bonding": 3, "is_polar": false, "nearest_neighbours_Å": {"Ga–Ga": 2.65, "Ti–Ga": 2.68}, "neighbours": {"Ti1": "12 Ga at 2.72 to 3.01 Å [cuboctahedron]", "Ti2": "10 Ga at 2.68 to 2.96 Å and 2 Ti at 2.98 Å [cuboctahedron]", "Ga1": "4 Ti (2 at 2.68 and 2 at 2.79 Å) and 8 Ga (4 at 2.75 and 4 at 2.85 Å) [cuboctahedron]", "Ga2": "7 Ga at 2.65 to 2.94 Å and 5 Ti at 2.79 to 3.01 Å [cuboctahedron]", "Ga3": "5 Ti (2 at 2.70, 2 at 2.83 and 1 at 2.96 Å) and 7 Ga at 2.71 to 2.92 Å [cuboctahedron]", "Ga4": "4 Ti (2 at 2.68 and 2 at 2.72 Å) and 8 Ga at 2.73 to 2.94 Å [cuboctahedron]"}, "lowest_mixture_of_other_formulas": [{"formula": "TiGa2", "space_group": "I4_1/amd", "share_of_atoms": 0.6, "formation_energy_eV_per_atom": -0.483, "structure_is_from": "the Materials Project"}, {"formula": "TiGa3", "space_group": "I4/mmm", "share_of_atoms": 0.4, "formation_energy_eV_per_atom": -0.397, "structure_is_from": "the Materials Project"}], "energy_above_that_mixture_meV_per_atom": 16}, "structure": {"cell": {"a": 14.566, "b": 3.841, "c": 5.579, "beta": 99.11}, "sites": [["Ti", "2a", 0, 0, 0], ["Ti", "4i", 0.1865, 0, 0.5954], ["Ga", "2c", 0, 0, 0.5], ["Ga", "4i", 0.2092, 0, 0.1089], ["Ga", "4i", 0.3917, 0, 0.7101], ["Ga", "4i", 0.4056, 0, 0.2047]], "relaxed_in": "r²SCAN", "before_relaxation": {"source": "a calculated one from the Alexandria database", "space_group": "C2/m", "cell": {"a": 14.699, "b": 3.885, "c": 5.615, "beta": 99.28}, "sites": [["Ti", "2a", 0, 0, 0], ["Ti", "4i", 0.1863, 0, 0.5943], ["Ga", "2c", 0, 0, 0.5], ["Ga", "4i", 0.2094, 0, 0.1091], ["Ga", "4i", 0.3914, 0, 0.7096], ["Ga", "4i", 0.4055, 0, 0.2039]]}}, "notes_on_the_results": {"notes": ["The relaxed crystal is itself among the listed phases, one from Alexandria.", "No lower state came from starting with parallel or opposed spins."]}, "run_times": {"relaxation_and_ground_state": ["The learned potential PET-MAD, first guess at the structure, which DFT may not use (10 atoms): 16 s on 4 vCPUs (AMD EPYC).", "r²SCAN single point, 4 runs (10 atoms): from 12 s (240 k-points, light settings) to 16 s (72 k-points, spin-polarised) on 4 vCPUs (AMD EPYC), summing to 54 s.", "r²SCAN single point, 9 runs: from 6 s to 16 s (both of those: 10 atoms, 240 k-points, spin-polarised, light settings) on 16 vCPUs (AMD EPYC), summing to 98 s.", "r²SCAN relaxation, 2 runs (10 atoms): 12 s (240 k-points, 6 steps) and 17 s (648 k-points, 5 steps) on 16 vCPUs (AMD EPYC).", "r²SCAN single point with band energies (10 atoms, 280 k-points, bands at 431 k-points): 15 s on 16 vCPUs (AMD EPYC).", "Together these used 43 vCPU-minutes."]}}